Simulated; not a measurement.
{"fragment": "CCHCHCC", "formula": "C5H2", "face": "RhAl(110)", "about": "Part of a network of reactions for the thermal atomic layer deposition of RhAl on itself. The slab was cut from the crystal at rev-vdW-DF2's lattice (a = 2.990 Å), and is 6.4 Å thick, with its lowest 50% of atoms held and Al and Rh outermost. In rev-vdW-DF2 it had the lowest surface energy of 8 endings of 5 low-index faces that aren't polar, each in its smallest cell, at chemical potentials midway between those of the film's equilibria with its two neighbouring solids. In rev-vdW-DF2's tests of this slab with Cl, CO and an adatom, a finer k-mesh than the energies' moved an energy of adsorption by up to 0.04 eV (2.3%), a wider cell (where the site was the same) by 0.009 eV (0.5%), and more held layers by 0.06 eV (3.7%), where the percentages are of those energies' mean size.", "method": "Plane-wave PAW DFT. rev-vdW-DF2 made the structures and vibrations, from starts that learned potentials proposed, and r²SCAN+rVV10, optB88-vdW and RPBE are single points on those structures. optB88-vdW is close kin to rev-vdW-DF2, so their agreement shows little, and RPBE has no dispersion, so it binds large fragments too weakly. A star marks what is adsorbed. Each fragment is alone in its cell on a clean face, where a film that grows is crowded and rough. Energies are electronic, with no zero-point energy unless they say so. The slab is Al32Rh32, with its lowest 32 atoms held, in a cell of 1.01 nm² by 22.5 Å, with a dipole correction. Its k-mesh is 2×2 shifted for structures and 3×3 for energies, which are extrapolated from a Gaussian smearing of 0.2 eV. Each energy had a search for lower electronic states. rev-vdW-DF2's also tested for a magnet, and the other methods have spin only where it found one. Free molecules and solids were relaxed in rev-vdW-DF2 too, in cells and meshes of their own, and each method has one cutoff for them and the slab. Atoms count as bonded within 1.22 times the sum of their covalent radii plus 0.1 Å, and hollows of different stacking aren't told apart. Wavenumbers are with the slab held still, so by the reduced mass the stretch of a bond to one of its atoms is too low, by up to about half where that atom is much the lighter.", "search": "The learned potential PET-MAD relaxed 112 starts, which were made by docking it at random sites. It then tried 96 changes to the lowest. Another learned potential relaxed 144 more starts. DFT relaxed 5 of the proposed structures.", "known_errors": ["Against 9 binding energies of H, O and small molecules on Ru, Rh and Ir, derived from measurements, the mean absolute error was 0.33 eV (29% of the mean size) in rev-vdW-DF2, 0.49 (43%) in r²SCAN+rVV10, 0.33 (29%) in optB88-vdW and 0.29 (25%) in RPBE. In rev-vdW-DF2, all of them were too strong. RPBE's error is mostly that of NH₃ and two alkanes, which it binds too weakly or not at all. In rev-vdW-DF2, 7 differences between them of over 0.2 eV (0.61 on average) were 25% off, and 100% had the right sign. So rev-vdW-DF2 missed our pass mark (0.2 eV and 25%, with differences under 50% off and 85% right in sign). Trends between faces are barely tested. No measured case had a halogen, a precursor or a large ligand, or was on Mo or a compound.", "A random 75 early fragments were searched again, about three times as hard and from another seed. In rev-vdW-DF2 that found a state over 0.1 eV lower (3% of a mean formation energy) in 6 of them, by at most 0.8 eV. The larger ones among them had had about 50 to 65 starts on PET-MAD, where later ones have 112."], "first_starts_that_became_something_else_on_PET-MAD": {"CHCCHCC*": 4, "cyclo[CCCCHCH]*": 3, "cyclo[CCH(CC)CH]*": 2}, "formation_energy_eV": {"reaction": "5 CH4(g) → CCHCHCC* + 9 H2(g)", "rev-vdW-DF2": 7.43, "r²SCAN+rVV10": 8.28, "optB88-vdW": 7.41, "RPBE": 8.91, "range": "1.50 eV, 19% of their mean size (0.87 eV without RPBE)", "signs": "agree"}, "in_rev-vdW-DF2": {"bonded": "C to 1 Al and 2 Rh (×2); C to 1 Rh", "bonds_to_the_slab_Å": {"C1–Al(s)": [2.0], "C1–Rh(s)": [2.08, 2.32], "C2–Rh(s)": [2.19], "C7–Al(s)": [2.01], "C7–Rh(s)": [2.03, 2.14]}, "own_bonds_Å": {"C1–C2": 1.31, "C2–C3": 1.38, "C3–H4": 1.09, "C3–C5": 1.4, "C5–H6": 1.1, "C5–C7": 1.4}, "bader_charge_e": -1.63, "bader_charges_e": {"C1": -0.68, "C2": -0.31, "C3": 0.05, "H4": 0.06, "C5": 0.01, "H6": 0.06, "C7": -0.81}, "work_function_eV": {"clean": 5.05, "with_it": 4.66}, "d_band_centre_of_the_bonded_atoms_when_clean_eV": -1.61, "largest_move_of_a_slab_atom_Å": 0.22, "wavenumbers_cm-1": "97 208 264 289 351 368 386 404 490 508 723 743 865 980 1083 1167 1361 1377 1698 3038 3078", "poses_and_their_eV_above_it_on_the_structures_mesh": [["C to 1 Al and 2 Rh (×2); C to 1 Rh", 0.0], ["C to 1 Al and 2 Rh (×2); C to 1 Rh", 0.16], ["C to 1 Al and 2 Rh; C to 1 Rh; C to 2 Al and 2 Rh", 0.2], ["C to 2 Al and 1 Rh; C to 1 Rh; C to 2 Al and 2 Rh", 0.24], ["C to 1 Al and 2 Rh (×2); C to 1 Al", 0.27]], "structure_Å": "C1 0.00 0.00 1.36; C2 -0.97 -0.52 2.07; C3 -1.76 -1.04 3.08; H4 -1.52 -0.87 4.13; C5 -2.84 -1.82 2.65; H6 -3.50 -2.33 3.37; C7 -3.07 -1.94 1.28; Al(s) 1.18 -1.05 0.13; Rh(s) -1.61 -1.00 0.03; Rh(s) 0.02 1.47 -0.11; Al(s) -4.30 -0.87 0.09; Rh(s) -3.18 -3.41 -0.12"}, "run_times": ["a search for a fragment's poses with the learned potential PET-MAD (71 atoms): 431 s on 16 vCPUs (AMD EPYC).", "relaxations with a learned potential, and not DFT (71 atoms): 18 s on one shared H100.", "rev-vdW-DF2 relaxation of a slab, 6 runs (64 to 71 atoms): 21 to 98 s each on 16 vCPUs (AMD EPYC, Intel Xeon).", "rev-vdW-DF2 single point on a slab, with a search for lower electronic states, 3 runs (64 to 71 atoms): 12 to 218 s each on 16 vCPUs (AMD EPYC).", "r²SCAN+rVV10 single point on a slab, with a search for lower electronic states, 2 runs (64 to 71 atoms): 55 to 116 s each on 16 vCPUs (AMD EPYC).", "optB88-vdW single point on a slab, with a search for lower electronic states, 2 runs (64 to 71 atoms): 19 to 29 s each on 16 vCPUs (AMD EPYC).", "RPBE single point on a slab, with a search for lower electronic states, 2 runs (64 to 71 atoms): 16 to 22 s each on 16 vCPUs (AMD EPYC).", "rev-vdW-DF2 force constants of an adsorbate by finite differences in the DFT code, 2 runs (71 atoms): 199 to 221 s each on 16 vCPUs (AMD EPYC)."]}